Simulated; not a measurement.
{"formula": "Cs2Rb3AuP2", "space_group": "P6_3/mmc", "property": "band gap", "method": {"name": "HSE06, without phonons or spin–orbit coupling, but for the values that name the coupling", "program": "dft", "known_error": "In our tests on 27 semiconductors to which it gave under 1 eV, HSE06 missed the measured gap by 0.2 eV on average."}, "notes": ["The change that spin–orbit coupling makes to the gap is from HSE06 made self-consistent with it."], "values": {"band_gap_eV": 0.87, "gap_type": "indirect", "valence_top_at": "M", "conduction_bottom_at": "Γ", "least_direct_gap_eV": 1.15, "least_direct_gap_at": "Γ", "band_gap_with_spin_orbit_eV": 0.87, "least_direct_gap_with_spin_orbit_eV": 1.08}, "structure": {"cell": {"a": 5.886, "c": 19.767}, "sites": [["Cs", "4f", "1/3", "2/3", 0.049], ["Rb", "2c", "1/3", "2/3", 0.25], ["Rb", "4e", 0, 0, 0.1527], ["Au", "2d", "1/3", "2/3", 0.75], ["P", "4f", "1/3", "2/3", 0.6292]], "relaxed_in": "r²SCAN+rVV10", "starting_structure": "a calculated one, made by putting other elements into a structure from the Materials Project or the Crystallography Open Database and relaxing it with the learned potential PET-OMat"}, "ground_state": {"method": "r²SCAN+rVV10", "program": "dft", "energy_above_hull_meV_per_atom": 1, "band_gap_eV": 0.44, "band_gap_with_spin_orbit_eV": 0.44, "magnetic_order": "none"}, "run_times": {"this_property": ["HSE06 single point with band energies (16 atoms, 50 k-points, bands at 4 k-points): 89 s on 32 vCPUs (Intel Xeon).", "HSE06 single point with band energies (16 atoms, 9 k-points, bands at 1 k-point): 19 s on 16 vCPUs (Intel Xeon).", "HSE06+SOC single point with band energies (16 atoms, 9 k-points, bands at 1 k-point): 74 s on 32 vCPUs (Intel Xeon).", "Together these used 92 vCPU-minutes."]}}